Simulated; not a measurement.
{"formula": "LiFeV(P2O7)2", "space_group": "P1", "property": "Bader charges", "method": {"name": "r²SCAN+U (U = 2.5 eV on Fe and 1 eV on V), with Bader's analysis of the density", "program": "our DFT code", "known_error": "In our tests on over 100 crystals, our DFT code's and VASP's mean charges of an element differed by 0.01 e in the median, and by about 0.3 e at most, in perchlorates, where our DFT code's match a calculation with all the electrons."}, "notes": ["Sites are numbered by element in the order of the structure's list, and are given only where an element's atoms differ by 0.05 e or more.", "A Bader charge is not an oxidation state: in a salt it's usually smaller, and in an alloy it also counts how the atoms share the space.", "Our own script averages the atoms' charges, and gives any maximum of the density on a bond between two like atoms of a non-metal or metalloid to those atoms.", "The remaining notes are on the crystal's structure and ground state.", "In our tests on oxides, the gap in r²SCAN with a U missed measured ones by 0.5 eV on average, and was about as often too wide as too narrow.", "r²SCAN+U can choose the wrong magnetic order, or give one to a crystal that really has none."], "caution": "The crystal's structure or ground state is in some doubt; see the notes after the results.", "structure": {"cell": {"a": 4.823, "b": 6.932, "c": 8.025, "alpha": 90.17, "beta": 90.77, "gamma": 107.61}, "sites": [["Li", "1a", -0.0001, -0.0012, 0.0005], ["Fe", "1a", 0.049, 0.0563, 0.3695], ["V", "1a", 0.622, 0.6001, 0.8591], ["P", "1a", 0.0682, 0.4218, 0.083], ["P", "1a", 0.2332, 0.847, 0.6817], ["P", "1a", 0.4392, 0.811, 0.1863], ["P", "1a", 0.6234, 0.2375, 0.5898], ["O", "1a", 0.1138, 0.836, 0.5081], ["O", "1a", 0.229, 0.935, 0.176], ["O", "1a", 0.2521, 0.5789, 0.2168], ["O", "1a", 0.2599, 0.413, 0.9341], ["O", "1a", 0.4239, 0.7068, 0.7039], ["O", "1a", 0.4342, 0.2384, 0.439], ["O", "1a", 0.4384, 0.0704, 0.7213], ["O", "1a", 0.587, 0.8115, 0.0169], ["O", "1a", 0.6572, 0.8662, 0.326], ["O", "1a", 0.701, 0.4322, 0.6928], ["O", "1a", 0.8131, 0.4952, 0.0275], ["O", "1a", 0.8957, 0.1831, 0.5516], ["O", "1a", 0.9686, 0.2189, 0.1669], ["O", "1a", 1.0032, 0.8109, 0.8172]], "relaxed_in": "r²SCAN+U (U = 2.5 eV on Fe and 1 eV on V)", "starting_structure": "a calculated one from the Materials Project"}, "values": {"mean_charges_e": {"Li": 0.92, "Fe": 2.08, "V": 2.34, "P": 3.89, "O": -1.49}, "charges_of_unlike_sites_e": {"O1": -1.49, "O2": -1.54, "O3": -1.59, "O4": -1.45, "O5": -1.38, "O6": -1.48, "O7": -1.6, "O8": -1.5, "O9": -1.5, "O10": -1.42, "O11": -1.43, "O12": -1.49, "O13": -1.54, "O14": -1.5}, "mean_basin_volumes_Å3": {"Li": 3.5, "Fe": 7.5, "V": 6.8, "P": 2.8, "O": 15.8}}, "ground_state": {"method": "r²SCAN+U", "program": "our DFT code", "energy_above_hull_meV_per_atom": 8, "magnetic_order": "ferromagnetic", "kind_of_order_is_decided_in_this_method": false}, "notes_on_the_results": {"notes": ["The basins leave out 2% of the cell, where the density is under 0.001 electrons per bohr³.", "The remaining notes are on the crystal's structure and ground state.", "The magnetic order is undecided, since the lowest states are too close to rank with confidence.", "The gap depends on the order: in r²SCAN+U and on the same k-points, another state, with opposed spins and no net moment, has a gap that is 0.18 eV wider."]}, "run_times": {"this_property": ["Our DFT code, r²SCAN+U single point with Bader charges (21 atoms, 160 k-points, spin-polarised): 71 s on 16 vCPUs (AMD EPYC)."]}}